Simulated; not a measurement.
{"material": "amorphous Ge₄₁Te₅₉", "nominal_atomic_percent": {"Ge": 41.0, "Te": 59.0}, "how_its_cells_were_made": "A learned potential (a NEP) cooled 6 melts of about 100 atoms (starting temperature 1200 K) at 0.7 to 6.3 K/ps, under 0.3 GPa, and another, PET-MAD, annealed them. VASP, in r²SCAN+rVV10 without spin, then relaxed each glass's atoms and volume at 0 K. The melts were cooled under a load, which was chosen to bring six trial glasses near their measured densities. So fast a quench leaves more disorder than a real glass has, and the composition may really crystallise or unmix.", "remarks": ["Some of these results are doubtful; see the notes after them."], "cell": "Number 5 of 5. One cell's values scatter about the glass's.", "atoms_in_the_cell": {"Ge": 41, "Te": 59}, "structure": {"method": "A learned potential's quench, last relaxed in r²SCAN+rVV10 by our DFT code.", "cubic_cell_side_angstrom": 14.629, "positions_angstrom": {"Ge": [[5.53, 5.61, 11.66], [12.32, 10.51, 3.39], [5.93, 12.76, 7.93], [12.18, 13.23, 3.87], [13.7, 11.97, 7.3], [5.49, 2.82, 0.58], [7.67, 9.95, 1.03], [10.59, 2.31, 13.04], [0.31, 10.2, 11.02], [2.04, 10.28, 3.64], [5.94, 9.21, 4.5], [6.18, 0.68, 11.75], [6.73, 2.71, 4.16], [6.59, 11.6, 4.33], [14.34, 2.17, 9.78], [11.4, 5.65, 9.75], [9.17, 1.0, 6.94], [4.5, 6.96, 0.11], [13.84, 4.76, 2.27], [14.58, 12.74, 10.67], [8.17, 3.68, 9.68], [7.17, 11.32, 11.53], [11.6, 8.74, 12.19], [9.1, 13.53, 1.09], [0.8, 8.04, 2.94], [11.37, 12.74, 12.54], [14.1, 14.6, 2.64], [1.98, 4.25, 13.51], [3.47, 12.37, 10.9], [8.85, 11.98, 5.23], [2.69, 10.79, 7.23], [14.17, 0.96, 13.56], [13.54, 8.45, 7.74], [2.42, 2.27, 3.93], [8.97, 2.49, 2.91], [8.46, 4.96, 7.57], [8.29, 7.69, 12.46], [14.59, 1.27, 6.48], [12.36, 4.85, 6.07], [6.35, 5.98, 6.69], [2.29, 4.77, 7.53]], "Te": [[14.45, 5.87, 14.35], [1.28, 8.19, 0.36], [13.28, 7.16, 10.82], [12.2, 10.56, 8.88], [8.76, 13.17, 12.68], [12.88, 7.38, 3.2], [8.12, 1.39, 0.52], [11.9, 14.47, 14.53], [0.41, 6.11, 6.19], [10.69, 7.71, 14.51], [14.19, 10.14, 5.51], [6.62, 1.87, 6.66], [13.26, 3.05, 12.21], [6.72, 7.42, 10.25], [6.92, 7.87, 2.48], [1.65, 5.51, 3.64], [4.76, 10.66, 9.06], [9.25, 4.97, 2.01], [13.06, 10.69, 13.19], [5.57, 5.13, 4.35], [6.41, 9.46, 13.41], [2.54, 10.33, 12.38], [3.64, 10.2, 1.43], [4.95, 0.17, 9.24], [9.07, 1.29, 9.65], [9.62, 14.17, 3.88], [10.25, 9.84, 4.93], [12.26, 13.98, 10.41], [6.83, 5.42, 13.91], [4.22, 6.47, 8.18], [12.29, 13.97, 6.43], [13.21, 2.73, 4.61], [11.33, 4.08, 0.41], [0.25, 12.49, 1.2], [9.66, 4.82, 11.58], [1.48, 4.21, 9.96], [7.25, 8.46, 6.62], [3.17, 6.51, 12.3], [2.96, 12.9, 1.3], [10.1, 6.99, 7.93], [9.58, 9.58, 10.84], [2.9, 2.41, 6.62], [8.55, 12.49, 7.81], [3.52, 8.66, 5.27], [4.07, 1.75, 13.24], [12.28, 3.5, 8.5], [1.3, 14.42, 4.59], [3.39, 4.67, 1.2], [9.75, 3.54, 5.8], [1.41, 8.9, 8.79], [5.28, 12.88, 12.83], [6.63, 12.32, 1.79], [10.27, 10.4, 0.66], [0.61, 2.01, 1.11], [4.85, 1.26, 2.91], [1.45, 14.36, 12.14], [4.85, 13.09, 5.55], [5.61, 3.48, 10.18], [1.2, 13.15, 8.35]]}}, "density": {"method": "The volume that VASP's r²SCAN+rVV10 gave after the learned potential's quench.", "known_error": "It was about 4% under the measured density in 32 chalcogenide glasses and films.", "g_per_cm3": 5.57}, "thermal_conductivity": {"method": "Calculated by the harmonic theory of Allen and Feldman, in r²SCAN+rVV10 without spin, by our plane-wave PAW DFT code. That relaxed the cell's atoms again at its volume, to 0.003 eV/Å, and found its force constants by perturbation theory, at 300 eV and Γ. They were interpolated to 4×4×4 wavevectors. The long-ranged forces of the Born charges are left out in this cell, where the filled and empty levels at that k-point, which may be a defect's, lie within 0.5 eV, and the levels there are smeared by 0.05 eV. A mode's diffusivity sums its couplings to the others by the heat flux, and we gave that sum's delta function a Gaussian's standard deviation of 0.29 meV, which is four spacings of the lower half of the modes. The modes have Bose–Einstein statistics, and the structure is frozen at every temperature. Anharmonicity, the long free paths of sound waves, any electrons' heat and a film's interfaces are left out.", "known_error": "It usually reads low, and it failed its check on changes. For about 35 chalcogenide glasses and films at room temperature, it gave a median of about 0.75 of the measured value, and 0.6 to 1.15 for eight in ten. Most bulk selenides read about 0.7, as did Ge₂Sb₂Te₅, the best-measured film, while one laboratory's films and two Te-rich glasses mostly read high. It followed the changes among bulk Ge–Ga–Se glasses, but among like tellurides it did worse than assuming none. Other temperatures are unchecked, and many such glasses soften or crystallise below 600 K.", "at_300_k_w_per_m_k": 0.169, "along_x_y_and_z_at_300_k_w_per_m_k": [0.165, 0.173, 0.168], "by_temperature_w_per_m_k": {"100 K": 0.159, "150 K": 0.165, "200 K": 0.167, "250 K": 0.168, "300 K": 0.169, "400 K": 0.169, "500 K": 0.17, "600 K": 0.17}}, "notes_on_the_results": {"remarks": ["4 of the 6 melts showed Bragg peaks at first, and ended amorphous only when cooled again, faster.", "1 of the 6 melts ended with crystallites or stacked layers, and is left out."]}, "run_times": ["r²SCAN+rVV10 relaxation, perturbation theory and Allen–Feldman sums in our DFT code (100 atoms): 1,027 s on 16 vCPUs (AMD EPYC)."]}